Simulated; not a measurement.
{"step": "cyclo[C(O)CCHCHCCCH2CH2]* → CHCHCC(O)CH2CH2CC*", "face": "Ir(100)", "about": "Part of a network of reactions for the thermal atomic layer deposition of Ir on itself. The slab was cut from the crystal at rev-vdW-DF2's lattice (a = 3.859 Å), and is 7.7 Å thick, with its lowest 60% of atoms held. In rev-vdW-DF2 its surface energy is 22% above that of the lowest face that was tried, (111). In rev-vdW-DF2's tests of this slab with Cl, CO and an adatom, a finer k-mesh than the energies' moved an energy of adsorption by up to 0.009 eV (0.5%), a wider cell (where the site was the same) by 0.02 eV (0.9%), and more held layers by 0.06 eV (3.3%), where the percentages are of those energies' mean size. This face is as it was cut. A real clean Ir(100) takes on a denser, nearly hexagonal top layer, which many adsorbates undo, and which wasn't calculated.", "method": "Plane-wave PAW DFT in our DFT code. rev-vdW-DF2 made the structures and vibrations, from starts that learned potentials proposed, and r²SCAN+rVV10, optB88-vdW and RPBE are single points on those structures. optB88-vdW is close kin to rev-vdW-DF2, so their agreement shows little, and RPBE has no dispersion, so it binds large fragments too weakly. A star marks what is adsorbed. Each fragment is alone in its cell on a clean face, where a film that grows is crowded and rough. Energies are electronic, with no zero-point energy unless they say so. The slab is Ir80, with its lowest 48 atoms held, in a cell of 1.19 nm² by 25 Å, with a dipole correction. Its k-mesh is 2×2 shifted for structures and 3×3 shifted for energies, which are extrapolated from a Gaussian smearing of 0.2 eV. Each energy had a search for lower electronic states. rev-vdW-DF2's also tested for a magnet, and the other methods have spin only where it found one. Wavenumbers are with the slab held still, so by the reduced mass the stretch of a bond to one of its atoms is too low, by up to about half where that atom is much the lighter. Reactants and products are each at their lowest found, and apart, from runs that aren't among those timed here. Atoms count as bonded within 1.22 times the sum of their covalent radii plus 0.1 Å, and hollows of different stacking aren't told apart.", "search": "The learned potential PET-MAD began 18 scans and 40 guesses with the bonds half made, and refined the lowest, which it also tried at 24 other places. Another learned potential climbed from 32 copies of the lowest tops. DFT tried 2 of the lowest paths, and a lower one may exist. Moves between sites and conformers are taken to be faster than the step. One calculator jumped between all these structures, which is the likely cause of any warning on its trajectory's energy.", "known_errors": ["Against 15 barriers of small molecules on Ru, Rh, Ir and NiAl, derived from measurements (three are those of functionals that match molecular beams, one of them RPBE), the mean absolute error was 0.41 eV (46% of the mean size) in rev-vdW-DF2, 0.50 (55%) in r²SCAN+rVV10, 0.35 (39%) in optB88-vdW and 0.16 (18%) in RPBE. On average rev-vdW-DF2 put the 7 from the gas 0.56 eV (77%) too low, the 5 splittings on the surface 0.29 eV (31%) too low and the 3 recombinations 0.28 eV (22%) too high. In rev-vdW-DF2, 29 differences between them of over 0.2 eV (0.87 on average) were 58% off, and 86% had the right sign. So rev-vdW-DF2 missed our pass mark (0.2 eV and 25%, with differences under 50% off and 85% right in sign). RPBE met it. Trends between faces are barely tested. No measured case had a halogen, a precursor or a large ligand, or was on Mo or a silicide.", "A random 162 steps were searched again on PET-MAD alone, about three times as hard and from another seed. In rev-vdW-DF2 its top was over 0.1 eV lower (about 14% of a typical barrier) in 24, and that much higher in 11. Only 10 of the lower ones were converged saddles that lead to the products, and those were at most 0.5 eV lower.", "As a test of the program alone, VASP made r²SCAN+rVV10 single points on the same structures for 1099 steps of smaller fragments without spin. Its barriers differed from our DFT code's by a mean 0.004 eV (0.6% of their mean size), and by at most 0.03."], "outcome": "The top is a saddle that was converged on DFT's forces, with a negative curvature along its mode. DFT relaxations from its two sides gave the structures before and after it. Those could stop at 0.05 eV/Å, so either may be a shelf and no true minimum.", "top_above_the_reactants_eV": {"rev-vdW-DF2": 0.89, "r²SCAN+rVV10": 0.95, "optB88-vdW": 0.86, "RPBE": 0.88, "range": "0.09 eV, 10% of their mean size (0.09 eV without RPBE)"}, "reaction_energy_eV": {"rev-vdW-DF2": -0.69, "r²SCAN+rVV10": -0.87, "optB88-vdW": -0.69, "RPBE": -0.67, "range": "0.20 eV, 27% of their mean size (0.18 eV without RPBE)", "signs": "agree"}, "rates": {"about": "By transition-state theory, at kT/h over the highest in free energy of the top and the two sides, with no tunnelling, diffusion or count of equivalent paths. Where two fragments meet, a constant is per site, and is to be multiplied by both coverages. The adsorbate's atoms vibrate harmonically on a rigid slab, with imaginary modes and those under 50 cm⁻¹ raised to that, which understates the entropy of what is loosely bound.", "°C": [200, 300, 400], "forward": {"rev-vdW-DF2_zero_point_change_to_the_top_eV": -0.06, "rev-vdW-DF2_prefactor_over_the_top_at_300_°C_per_s": "1.2e+13", "log10_rate_constant_per_s": {"rev-vdW-DF2": [4.2, 5.8, 7.0], "r²SCAN+rVV10": [3.6, 5.3, 6.5], "optB88-vdW": [4.6, 6.1, 7.2], "RPBE": [4.4, 6.0, 7.1], "range": [1.0, 0.8, 0.7], "range_without_RPBE": [1.0, 0.8, 0.7]}}, "backward": {"rev-vdW-DF2_zero_point_change_to_the_top_eV": -0.02, "rev-vdW-DF2_prefactor_over_the_top_at_300_°C_per_s": "6.5e+12", "log10_rate_constant_per_s": {"rev-vdW-DF2": [-3.9, -0.9, 1.1], "r²SCAN+rVV10": [-6.3, -3.0, -0.6], "optB88-vdW": [-3.4, -0.5, 1.5], "RPBE": [-3.4, -0.6, 1.4], "range": [2.9, 2.5, 2.1], "range_without_RPBE": [2.9, 2.5, 2.1]}}}, "in_rev-vdW-DF2": {"apart": {"cyclo[C(O)CCHCHCCCH2CH2]*": "O to 2 Ir; C to 1 Ir (×3); C to 2 Ir (×3)", "CHCHCC(O)CH2CH2CC*": "C to 2 Ir (×4); C to 1 Ir; O to 2 Ir"}, "along_the_path": {"before": {"eV_against_the_top_on_the_structures_mesh": -0.7, "parting_C6–C8_Å": 1.47, "bonded": "O to 2 Ir; C to 1 Ir (×3); C to 2 Ir (×3)"}, "top": {"eV_against_the_top_on_the_structures_mesh": 0.0, "parting_C6–C8_Å": 1.92, "bonded": "O to 2 Ir; C to 1 Ir (×2); C to 2 Ir (×3)"}, "after": {"eV_against_the_top_on_the_structures_mesh": -1.48, "parting_C6–C8_Å": 3.06, "bonded": "O to 2 Ir; C to 1 Ir; C to 2 Ir (×4)"}}, "at_the_top": {"bonds_to_the_slab_Å": {"O1–Ir(s)": [2.15, 2.19], "C2–Ir(s)": [2.27], "C3–Ir(s)": [2.07, 2.13], "C6–Ir(s)": [2.07], "C8–Ir(s)": [2.04, 2.06], "C9–Ir(s)": [2.06, 2.12]}, "own_bonds_Å": {"O1–C2": 1.38, "C2–C3": 1.45, "C3–C4": 1.47, "C4–C6": 1.39, "C6–C8": 1.92, "C8–C9": 1.43, "C9–C10": 1.52, "C2–C13": 1.52, "C10–C13": 1.54}, "bader_charge_e": -1.01, "bader_charges_e": {"O1": -0.98, "C2": 0.48, "C3": -0.22, "C4": -0.01, "C6": -0.13, "C8": -0.29, "C9": -0.2, "C10": 0.06, "C13": 0.05}, "work_function_eV": {"clean": 5.81, "with_it": 4.71}, "d_band_centre_of_the_bonded_atoms_when_clean_eV": -2.02, "largest_move_of_a_slab_atom_Å": 0.19, "wavenumbers_cm-1": "445i 157 176 200 222 249 299 308 354 376 417 420 485 496 523 554 573 634 678 725 800 820 885 898 971 997 1016 1091 1131 1166 1179 1230 1234 1267 1296 1314 1372 1408 1421 2926 2952 2974 2993 2996 3065", "structure_Å": "O1 0.00 0.00 1.63; C2 0.52 -1.23 1.97; C3 -0.14 -2.48 1.67; C4 0.09 -3.66 2.50; H5 -0.33 -3.64 3.52; C6 0.88 -4.74 2.14; H7 1.03 -5.56 2.84; C8 2.54 -4.23 1.32; C9 2.79 -2.85 1.61; C10 2.67 -2.22 2.98; H11 2.42 -3.01 3.71; H12 3.64 -1.80 3.28; C13 1.62 -1.09 3.02; H14 1.15 -1.04 4.02; H15 2.10 -0.11 2.84; Ir(s) -1.50 0.33 0.07; Ir(s) 1.37 0.40 0.02; Ir(s) 1.35 -2.31 0.16; Ir(s) -1.46 -2.43 0.08; Ir(s) 1.18 -5.19 0.13; Ir(s) 3.96 -5.11 0.12; Ir(s) 4.05 -2.34 0.06"}}, "run_times": ["a search for a fragment's poses with the learned potential PET-MAD (95 atoms): 1,111 s on 16 vCPUs (Intel Xeon).", "a search for a step's saddles with the learned potential PET-MAD (95 atoms): 763 s on 16 vCPUs (AMD EPYC).", "rev-vdW-DF2 search for a saddle and its ends in our DFT code, with the learned potential PET-MAD choosing the steps (95 atoms): 1,331 s on 16 vCPUs (Intel Xeon).", "rev-vdW-DF2 relaxation of a slab in our DFT code (80 atoms): 58 s on 16 vCPUs (Intel Xeon).", "rev-vdW-DF2 single point on a slab in our DFT code, with a search for lower electronic states, 3 runs (80 to 95 atoms): 29 to 1,781 s each on 16 vCPUs (AMD EPYC, Intel Xeon).", "r²SCAN+rVV10 single point on a slab in our DFT code, with a search for lower electronic states, 2 runs (80 to 95 atoms): 193 to 222 s each on 16 vCPUs (AMD EPYC).", "optB88-vdW single point on a slab in our DFT code, with a search for lower electronic states, 2 runs (80 to 95 atoms): 49 to 69 s each on 16 vCPUs (AMD EPYC).", "RPBE single point on a slab in our DFT code, with a search for lower electronic states, 2 runs (80 to 95 atoms): 56 to 58 s each on 16 vCPUs (AMD EPYC).", "searches for saddles and their ends with a learned potential, and not DFT (95 atoms): 18 s on one shared H100.", "rev-vdW-DF2 force constants of an adsorbate by finite differences in our DFT code, 3 runs (95 atoms): 605 to 1,986 s each on 16 vCPUs (AMD EPYC, Intel Xeon)."]}